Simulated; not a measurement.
{"formula": "Li8TaNb7O24", "space_group": "R3", "property": "Bader charges", "method": {"name": "r²SCAN, with Bader's analysis of the density", "program": "our DFT code", "known_error": "In our tests on over 100 crystals, our DFT code's and VASP's mean charges of an element differed by 0.01 e in the median, and by about 0.3 e at most, in perchlorates, where our DFT code's match a calculation with all the electrons."}, "notes": ["A Bader charge is not an oxidation state: in a salt it's usually smaller, and in an alloy it also counts how the atoms share the space.", "Our own script averages the atoms' charges, and gives any maximum of the density on a bond between two like atoms of a non-metal or metalloid to those atoms.", "The values leave out spin–orbit coupling.", "The remaining notes are on the crystal's structure and ground state.", "In a wide-gap oxide of Ti, V, Nb, Ta, Mo or W, the gap in r²SCAN is typically 0 to 15% below the measured edge of absorption, by our tests."], "structure": {"cell": {"a": 10.274, "c": 13.874}, "sites": [["Li", "3a", 0, 0, 0], ["Li", "3a", 0, 0, 0.4978], ["Li", "9b", 0.0001, 0.4999, 0.4984], ["Li", "9b", 0.1666, 0.8326, 0.3323], ["Ta", "3a", 0, 0, 0.7836], ["Nb", "3a", 0, 0, 0.2802], ["Nb", "9b", 0.0021, 0.5017, 0.281], ["Nb", "9b", 0.1666, 0.8334, 0.1135], ["O", "9b", 0.0222, 0.1717, 0.2171], ["O", "9b", 0.022, 0.3508, 0.7168], ["O", "9b", 0.0225, 0.6721, 0.2174], ["O", "9b", 0.0237, 0.8515, 0.7173], ["O", "9b", 0.1494, 0.4777, 0.217], ["O", "9b", 0.1497, 0.6719, 0.7173], ["O", "9b", 0.1616, 0.0185, 0.8834], ["O", "9b", 0.1615, 0.1445, 0.3839]], "relaxed_in": "r²SCAN", "starting_structure": "an ordered model of a disordered alloy, made by putting other elements into a structure from the Materials Project or the Crystallography Open Database and relaxing it with the learned potential PET-OMat"}, "values": {"mean_charges_e": {"Li": 0.91, "Ta": 3.02, "Nb": 2.88, "O": -1.27}, "mean_basin_volumes_Å3": {"Li": 3.0, "Ta": 9.1, "Nb": 9.1, "O": 13.6}}, "ground_state": {"method": "r²SCAN", "program": "our DFT code", "energy_above_hull_meV_per_atom": 0, "magnetic_order": "none"}, "run_times": {"this_property": ["Our DFT code, r²SCAN single point with Bader charges (40 atoms, 108 k-points): 22 s on 16 vCPUs (Intel Xeon)."]}}